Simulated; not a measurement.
{"formula": "YCuZn2", "space_group": "Cmcm", "property": "relaxed structure and formation energy", "method": {"name": "r²SCAN", "program": "dft", "known_error": "On alloys and other crystals with few anions or none in our tests, it missed measured formation enthalpies by 0.05 eV per atom and volumes by 1.5% on average. Its competing phases and elements may have used any of our builds. Put on one zero, their energies agreed within 0.13 meV per atom in nine of ten, but about one magnetic run in fifty ended in another state."}, "notes": ["A learned potential took the relaxation's first steps, and DFT finished it. No distortion of lower symmetry was looked for, except any that an order of spins or orbitals brings, so the crystal may be unstable against one.", "The hull is built from a list of measured and predicted phases of these elements, in the same method. Most of those were relaxed by a learned potential and then loosely by DFT, which in a few left the potential's cell as it was.", "In our tests the cohesive energies of 22 transition metals missed by 0.4 eV per atom on average, and a compound carries its elements' errors in proportion.", "The states at the Fermi level are averaged over about 0.1 eV.", "The formation energy is relative to hcp Y (ferromagnetic in r²SCAN, unlike the real metal; the moments lower that metal by about 40 meV per Y atom), fcc Cu and hcp Zn.", "Our list of phases has no other structure of this formula, so none was compared."], "structure": {"cell": {"a": 4.208, "b": 9.512, "c": 6.89}, "sites": [["Y", "4c", 0, 0.0737, 0.25], ["Cu", "4c", 0, 0.7824, 0.25], ["Zn", "8f", 0, 0.3617, 0.0593]], "relaxed_in": "r²SCAN", "before_relaxation": {"source": "a calculated one from the Alexandria database", "space_group": "Cmcm", "cell": {"a": 4.233, "b": 9.592, "c": 7.011}, "sites": [["Y", "4c", 0, 0.0749, 0.25], ["Cu", "4c", 0, 0.7826, 0.25], ["Zn", "8f", 0, 0.3632, 0.0586]]}}, "values": {"formation_energy_eV_per_atom": -0.35, "energy_above_hull_meV_per_atom": 24, "cohesive_energy_eV_per_atom": 3.09, "band_gap_eV": 0.0, "states_at_fermi_level_per_eV_per_atom": 0.48, "unenhanced_sommerfeld_coefficient_mJ_per_K2_per_mol_of_atoms": 1.13, "density_g_per_cm3": 6.82, "volume_Å3_per_atom": 17.24, "magnetic_order": "none", "dimensions_of_bonding": 3, "is_polar": false, "nearest_neighbours_Å": {"Cu–Zn": 2.53, "Y–Cu": 2.77}, "neighbours": {"Y": "3 Cu (1 at 2.77 and 2 at 2.89 Å) and 10 Zn (2 at 3.04, 4 at 3.06 and 4 at 3.20 Å)", "Cu": "6 Zn (2 at 2.53 and 4 at 2.59 Å) and 3 Y (1 at 2.77 and 2 at 2.89 Å)", "Zn": "3 Cu (1 at 2.53 and 2 at 2.59 Å), 4 Zn (1 at 2.63, 1 at 2.76 and 2 at 3.10 Å) and 5 Y (1 at 3.04, 2 at 3.06 and 2 at 3.20 Å)"}, "shortest_distances_of_other_pairs_Å": {"Y–Y": 3.72}, "lowest_mixture_of_other_formulas": [{"formula": "YZn2", "space_group": "Imma", "share_of_atoms": 0.5, "formation_energy_eV_per_atom": -0.453, "structure_is_by_analogy": true}, {"formula": "YCu3Zn2", "space_group": "Cmmm", "share_of_atoms": 0.5, "formation_energy_eV_per_atom": -0.295, "structure_is_by_analogy": true}], "energy_above_that_mixture_meV_per_atom": 24}, "notes_on_the_results": {"notes": ["The relaxed crystal is itself among the listed phases, one from Alexandria.", "No lower state came from starting with parallel or opposed spins."]}, "run_times": {"relaxation_and_ground_state": ["The learned potential PET-MAD, first guess at the structure, which DFT may not use (8 atoms): 15 s on 4 vCPUs (Intel Xeon).", "r²SCAN single point, 8 runs (8 atoms): from 7 s (240 k-points, light settings) to 23 s (240 k-points, spin-polarised, light settings) on 4 vCPUs (AMD EPYC), summing to 2.1 min.", "r²SCAN single point, 4 runs (16 atoms, spin-polarised, light settings): from 11 s (120 k-points) to 19 s (150 k-points) on 16 vCPUs (AMD EPYC), summing to 58 s.", "r²SCAN relaxation, 2 runs (8 atoms): 11 s (288 k-points, 6 steps) and 13 s (800 k-points, 4 steps) on 16 vCPUs (AMD EPYC).", "r²SCAN single point with band energies (8 atoms, 320 k-points, bands at 286 k-points): 9 s on 16 vCPUs (AMD EPYC).", "Together these used 34 vCPU-minutes."]}}